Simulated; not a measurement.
{"formula": "La2Ru5B4", "space_group": "Fmmm", "property": "orbital make-up of the electronic states", "method": {"name": "r²SCAN, with Löwdin's projections of the states", "program": "our DFT code", "known_error": "In our tests on 61 crystals, our DFT code and VASP agreed within 0.05 eV on a centre and 1 point on a share nine times in ten, but another choice of orbitals often changes a share by 10 to 60% of itself, and typically moves a centre by 0.1 eV, or by 0.3 for an early metal's d and 0.7 for a metal's p."}, "notes": ["Our DFT code projects the states on free atoms' orbitals, made orthogonal by Löwdin's method, and our own script averages over energy, so counts and shares are approximate.", "A shell's centre is the mean energy of the middle 80% of its filled states, over all its element's atoms, and its marks are the means around their 10% and 90% points. Its count includes its share of the bonds, so a formally empty shell has one too.", "Energies are from the Fermi level, and states are counted down to −12 eV, or −17 for La 5d and B 2p. A shell may have gaps between its marks, so its centre is a mean and needn't be a level. Weight in a distant band can pull a mark far out, and the centre too.", "Densities of states are of both spins, and are converged to about 5%, except beside narrow peaks and in dips. Those at the Fermi level are averaged over about 0.1 eV, so beside a steep edge they take in its tail.", "The rest of the states lies in shells that aren't named, such as most elements' outer s, or in no orbital, as between the atoms. Most metals' empty p shells aren't projected on, so their neighbours' counts and shares take in part of that weight.", "The d shell of La is wide enough to take in part of the neighbours' states, so its weight in the filled states and at the Fermi level can be too high.", "The f shell of La is empty in the free atom, so its count is mixed in from other states, and its weight in the filled states and at the Fermi level depends much on the projection."], "structure": {"cell": {"a": 5.577, "b": 9.801, "c": 11.568}, "sites": [["La", "8i", 0, 0, 0.3591], ["Ru", "4a", 0, 0, 0], ["Ru", "8e", 0.25, 0.25, 0], ["Ru", "8f", 0.25, 0.25, 0.25], ["B", "16m", 0, 0.1701, 0.1287]], "relaxed_in": "r²SCAN", "starting_structure": "a calculated one from the Alexandria database"}, "values": {"filled_shells": {"La 5d": {"electrons_per_atom": 2.0, "centre_eV": -2.66, "lower_mark_eV": -6.9, "upper_mark_eV": -0.5}, "La 4f": {"electrons_per_atom": 0.2, "centre_eV": -1.74, "lower_mark_eV": -4.6, "upper_mark_eV": -0.3}, "Ru 4d": {"electrons_per_atom": 7.2, "centre_eV": -2.46, "lower_mark_eV": -5.5, "upper_mark_eV": -0.5}, "B 2p": {"electrons_per_atom": 2.3, "centre_eV": -3.47, "lower_mark_eV": -5.6, "upper_mark_eV": -1.2}}, "states_at_the_fermi_level_per_eV_per_atom": 0.61, "mean_states_per_eV_per_atom_in_ranges_from_the_fermi_level": {"−1.5 to 0 eV": 0.96, "−0.3 to 0 eV": 0.69, "0 to 0.3 eV": 0.57, "0 to 1.5 eV": 0.34}, "shares_at_the_fermi_level_percent": {"Ru 4d": 62, "B 2p": 16, "La 5d": 13, "La 4f": 3, "the rest": 6}, "states_at_the_fermi_level_per_eV_per_atom_of_its_element": {"La 5d": 0.44, "La 4f": 0.089, "Ru 4d": 0.82, "B 2p": 0.27}}, "ground_state": {"method": "r²SCAN", "program": "our DFT code", "energy_above_hull_meV_per_atom": 44, "magnetic_order": "none"}, "notes_on_the_results": {"notes": ["Within 1.5 eV of the Fermi level the density of states, per eV and atom and averaged over about 0.1 eV, is highest (1.17) at −1.05 eV. Within 1.5 eV of the Fermi level it is lowest (0.088) at +0.95 eV."]}, "run_times": {"this_property": ["Our DFT code, r²SCAN single point with density of states (11 atoms, 8×8×8 k-mesh, 15×15×15 k-mesh for the density of states): 41 s on 16 vCPUs (AMD EPYC)."]}}